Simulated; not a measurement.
{"formula": "NiPd2Se4", "space_group": "C2/m", "property": "orbital make-up of the electronic states", "method": {"name": "r²SCAN, with Löwdin's projections of the states", "program": "our DFT code", "known_error": "In our tests on 61 crystals, our DFT code and VASP agreed within 0.05 eV on a centre and 1 point on a share nine times in ten, but another choice of orbitals often changes a share by 10 to 60% of itself, and typically moves a centre by 0.1 eV, or by 0.3 for an early metal's d and 0.7 for a metal's p."}, "notes": ["Our DFT code projects the states on free atoms' orbitals, made orthogonal by Löwdin's method, and our own script averages over energy, so counts and shares are approximate.", "A shell's centre is the mean energy of the middle 80% of its filled states, over all its element's atoms, and its marks are the means around their 10% and 90% points. Its count includes its share of the bonds, so a formally empty shell has one too.", "Energies are from the Fermi level, and states are counted down to −12 eV, or −17 for Se 4p. A shell may have gaps between its marks, so its centre is a mean and needn't be a level. Weight in a distant band can pull a mark far out, and the centre too.", "Densities of states are of both spins, and are converged to about 5%, except beside narrow peaks and in dips. Those at the Fermi level are averaged over about 0.1 eV, so beside a steep edge they take in its tail.", "The rest of the states lies in shells that aren't named, such as most elements' outer s, or in no orbital, as between the atoms. Most metals' empty p shells aren't projected on, so their neighbours' counts and shares take in part of that weight.", "These states are calculated without spin–orbit coupling, which would split Se 4p."], "caution": "The crystal's structure or ground state is in some doubt; see the notes after the results.", "values": {"filled_shells": {"Ni 3d": {"electrons_per_atom": 8.8, "centre_eV": -2.03, "lower_mark_eV": -4.0, "upper_mark_eV": -0.8}, "Pd 4d": {"electrons_per_atom": 8.9, "centre_eV": -3.57, "lower_mark_eV": -5.5, "upper_mark_eV": -1.6}, "Se 4p": {"electrons_per_atom": 4.3, "centre_eV": -3.98, "lower_mark_eV": -6.3, "upper_mark_eV": -0.9}}, "states_at_the_fermi_level_per_eV_per_atom": 0.49, "mean_states_per_eV_per_atom_in_ranges_from_the_fermi_level": {"−1.5 to 0 eV": 0.68, "−0.3 to 0 eV": 0.54, "0 to 0.3 eV": 0.53, "0 to 1.5 eV": 0.64}, "shares_at_the_fermi_level_percent": {"Se 4p": 54, "Pd 4d": 21, "Ni 3d": 19, "the rest": 7}, "states_at_the_fermi_level_per_eV_per_atom_of_its_element": {"Ni 3d": 0.63, "Pd 4d": 0.36, "Se 4p": 0.46}}, "structure": {"cell": {"a": 12.374, "b": 3.776, "c": 6.389, "beta": 120.41}, "sites": [["Ni", "2a", 0, 0, 0], ["Pd", "4i", 0.2637, 0, 0.2831], ["Se", "4i", 0.1073, 0, 0.4392], ["Se", "4i", 0.3713, 0, 0.0237]], "relaxed_in": "r²SCAN", "starting_structure": "a calculated one from the Alexandria database"}, "ground_state": {"method": "r²SCAN", "program": "our DFT code", "energy_above_hull_meV_per_atom": 69, "magnetic_order": "none", "kind_of_order_is_decided_in_this_method": false}, "notes_on_the_results": {"notes": ["Within 1.5 eV of the Fermi level the density of states, per eV and atom and averaged over about 0.1 eV, is highest (0.97) at the lower end of that range. Within 1.5 eV of the Fermi level it is lowest (0.47) at −0.05 eV.", "The remaining notes are on the crystal's structure and ground state.", "Another structure of this formula, one from Alexandria in space group Imma, lies 42 meV per atom below the crystal.", "The magnetic order is undecided, since the lowest states are too close to rank with confidence."]}, "run_times": {"this_property": ["Our DFT code, r²SCAN single point with density of states (7 atoms, 700 k-points, 3,888-point k-mesh for the density of states): 38 s on 16 vCPUs (AMD EPYC)."]}}